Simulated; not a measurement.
{"formula": "Sc5GeSe5", "space_group": "C2/m", "property": "surface energy and work function", "of": {"face": "(2 0 -1)", "terminations": ["Sc3GeSe2, with Sc2Se3 at 2.73 Å beneath it as cut", "Sc2Se3, with Sc3GeSe2 at 2.73 Å beneath it as cut"]}, "method": {"name": "r²SCAN on a slab", "program": "dft", "known_error": "In our r²SCAN tests, work functions were 0.2 eV too low on average and up to 0.7 (37 faces of 16 crystals), and five elements' mean surface energies within 21% of measurement; compounds' are untested."}, "notes": ["The surface stress is rough: in our test on one face of a metal, it went from 0.8 to 1.9 N/m with the mesh and the thickness.", "The cut breaks 9.0 Sc–Se (2.69 to 2.76 Å) and 2.2 Sc–Ge (2.67 Å) bonds per nm², for the two new faces together.", "The slab's two sides differ, so its energy and stress are their means, and any pair of numbers is in the order of the terminations.", "The slab is bare and stoichiometric. A learned potential (PET-OMat) chose its cut and starting positions, from which r²SCAN relaxed it, with its middle held. A reconstruction may have been missed, and no other thickness was tried."], "structure": {"cell": {"a": 12.214, "b": 5.449, "c": 7.696, "beta": 108.43}, "sites": [["Sc", "2a", 0, 0, 0], ["Sc", "4i", 0.3383, 0, 0.6698], ["Sc", "4i", 0.3407, 0, 0.1707], ["Ge", "2b", 0, 0.5, 0], ["Se", "2d", 0, 0.5, 0.5], ["Se", "4i", 0.1699, 0, 0.3341], ["Se", "4i", 0.1697, 0, 0.8365]], "relaxed_in": "r²SCAN", "starting_structure": "a calculated one from the Alexandria database", "slab": {"atoms": 22, "thickness_A": 10.9, "surface_cell": {"a": 5.45, "b": 8.62, "gamma": 71.6}}}, "values": {"mean_surface_energy_J_per_m2": 0.61, "work_function_eV": [3.72, 3.81], "mean_tensile_surface_stress_averaged_over_directions_N_per_m": 1.3, "outer_atoms_move_out_from_slab_middle_A": [{"Sc": -0.13, "Se": {"least": 0.11, "greatest": 0.37}, "Ge": 0.11}, {"Sc": -0.13, "Se": 0.04}]}, "ground_state": {"method": "r²SCAN", "program": "dft", "energy_above_hull_meV_per_atom": 0, "magnetic_order": "none"}, "run_times": {"this_property": ["The learned potential PET-OMat, first guess at the structure, which DFT may not use (11 atoms): 10 s on 4 vCPUs (Intel Xeon).", "The learned potential PET-OMat, screening and relaxations of candidate slabs, 3 runs (at most 112 atoms): from 23 s (1 face) to 2.2 min (15 faces) on 16 vCPUs, summing to 3.1 min.", "r²SCAN relaxation in a fixed cell, 3 runs (cell with vacuum): from 50 s (44 atoms, 24 k-points, 4 steps) to 64 s (44 atoms, 15 k-points, 4 steps) on 16 vCPUs (AMD EPYC), summing to 2.8 min.", "r²SCAN single point (44 atoms, 40 k-points, cell with vacuum): 5 s on one H100 GPU.", "r²SCAN single point, 2 runs (11 atoms): 3.9 min (1,200 k-points) and 6.2 min (960 k-points) on 4 vCPUs (Intel Xeon).", "r²SCAN single point, 3 runs: from 48 s (22 atoms, 100 k-points, cell with vacuum) to 1.8 min (44 atoms, 54 k-points, cell with vacuum) on 16 vCPUs (AMD EPYC), summing to 4.0 min.", "Together these used 3.3 vCPU-hours and 5 s of an H100.", "These runs were for 3 cuts of its faces together."]}}